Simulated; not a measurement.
{"material": "amorphous Lu₀.₆Si₀.₄O₁.₇ on 4H-SiC", "family": "amorphous insulators on GaN and silicon carbide", "design": {"channel": "4H-SiC", "host": "Lu", "guest": "Si", "share": 0.4, "nitrogen": 0}, "what": "one periodic stack of amorphous Lu₀.₆Si₀.₄O₁.₇ and 4H-SiC(0001), with two interfaces", "formula": "Lu22C120H24O75Si135", "method": "Quenched from the melt with the learned potential PET-MAD, and partly relaxed in r²SCAN with the channel's inner planes held. The barriers use this stack's line-up, HSE06 edges for the channel, and dielectric-dependent PBE0 edges for the vibrating glass. The channel is two mirrored halves, whose backs are capped with hydrogen and face each other across a gap.", "check_against_measurements": {"summary": "Barriers for holes were compared with 18 photoemission values from three groups, mostly of simple oxides on GaN. A change of insulator within one group's values was 0.63 eV off, against 1.03 eV for predicting no change, but among the metal oxides alone it was hardly better than predicting no change. Barriers for electrons failed the same check (1.6 eV off, no better than no change), and oxynitrides, the interface's own dipole and the other properties are unchecked.", "properties": {"barrier for holes": {"bar": "missed, with an error in a change of 0.63 eV, where 0.5 was allowed and predicting no change gives 1.03", "least_change_taken_as_resolved": "0.65 eV"}}, "failed": {"barrier for electrons": "an error in a change of 1.63 eV, against a bar of 0.50 and 1.60 for predicting no change"}}, "known_limit": "Against 12 measured cases on GaN and SiC, ten of this method's conduction edges were within about 0.8 eV, as often high as low. MgO's was about 3 eV too low, and that of an oxide of Al and Ti 1.5 eV too high. So a change in the barrier for electrons between insulators was no better than predicting none.", "caveats": ["By our own rule, a cell is partly crystallised if its cations' strongest Bragg peak is over half a perfect crystal's. Glassy ones have 0.15 to 0.4 of it, and some lie between.", "The hybrid's gaps of these glasses can miss those of real films by about 2 eV either way. Silica's is 9.9 eV against a measured 8.9 (Afanas'ev and Stesmans, 2000), and MgO's barriers on GaN are 2.3 eV for holes and 0.1 for electrons, against a measured 1.2 and 2.8 (Supardan and colleagues, 2019)."], "quench_ps": 13.8, "partly_crystallised": false, "strongest_bragg_peak_of_the_cations": 0.335, "barriers_ev": {"electrons": 1.475, "holes": 2.183}, "r2scan_gap_at_one_k_point_ev": 1.609, "largest_force_left_ev_angstrom": 0.062, "structure_from_learned_potential": {"lattice_angstrom": [[9.228, 5.328, 0.0], [-9.228, 5.328, 0.0], [0.0, 0.0, 45.6]], "sites_fractional": [["Si", 0.0027, 0.5021, 0.6009], ["Si", 0.1689, 0.8339, 0.6019], ["Si", 0.9981, 0.9984, 0.5997], ["Si", 0.1657, 0.3342, 0.6014], ["Si", 0.3355, 0.669, 0.5994], ["Si", 0.3332, 0.1667, 0.6026], ["Si", 0.5056, 0.5012, 0.604], ["Si", 0.6661, 0.8329, 0.5999], ["Si", 0.5022, 0.0017, 0.5999], ["Si", 0.6704, 0.3348, 0.6018], ["Si", 0.8392, 0.6681, 0.6012], ["Si", 0.8398, 0.1664, 0.6017], ["C", 0.1692, 0.6677, 0.587], ["C", 0.3356, 0.0021, 0.5876], ["C", 0.1678, 0.1685, 0.5876], ["C", 0.3366, 0.5003, 0.589], ["C", 0.5011, 0.8342, 0.5861], ["C", 0.5016, 0.334, 0.5886], ["C", 0.6686, 0.6669, 0.5881], ["C", 0.8312, 0.9986, 0.5866], ["C", 0.6715, 0.168, 0.5883], ["C", 0.8353, 0.5002, 0.5872], ["C", 0.003, 0.8337, 0.5866], ["C", 0.0013, 0.3342, 0.587], ["Si", 0.1668, 0.667, 0.5457], ["Si", 0.3334, 0.0006, 0.546], ["Si", 0.1672, 0.1672, 0.546], ["Si", 0.334, 0.4995, 0.5463], ["Si", 0.5001, 0.8335, 0.5451], ["Si", 0.5001, 0.3336, 0.5466], ["Si", 0.6669, 0.6664, 0.5462], ["Si", 0.8326, 0.9997, 0.5454], ["Si", 0.6678, 0.1672, 0.5461], ["Si", 0.8335, 0.5, 0.5459], ["Si", 0.0006, 0.8332, 0.5457], ["Si", 0.9999, 0.3332, 0.5457], ["C", 0.1667, 0.5, 0.5321], ["C", 0.3333, 0.8333, 0.5321], ["C", 0.1667, 1.0, 0.5321], ["C", 0.3333, 0.3333, 0.5321], ["C", 0.5, 0.6667, 0.5321], ["C", 0.5, 0.1667, 0.5321], ["C", 0.6667, 0.5, 0.5321], ["C", 0.8333, 0.8333, 0.5321], ["C", 0.6667, 1.0, 0.5321], ["C", 0.8333, 0.3333, 0.5321], ["C", 0.0, 0.6667, 0.5321], ["C", 0.0, 0.1667, 0.5321], ["Si", 0.1667, 0.5, 0.4905], ["Si", 0.3333, 0.8333, 0.4905], ["Si", 0.1667, 1.0, 0.4905], ["Si", 0.3333, 0.3333, 0.4905], ["Si", 0.5, 0.6667, 0.4905], ["Si", 0.5, 0.1667, 0.4905], ["Si", 0.6667, 0.5, 0.4905], ["Si", 0.8333, 0.8333, 0.4905], ["Si", 0.6667, 1.0, 0.4905], ["Si", 0.8333, 0.3333, 0.4905], ["Si", 0.0, 0.6667, 0.4905], ["Si", 0.0, 0.1667, 0.4905], ["C", 0.1667, 0.6667, 0.4767], ["C", 0.3333, 0.0, 0.4767], ["C", 0.1667, 0.1667, 0.4767], ["C", 0.3333, 0.5, 0.4767], ["C", 0.5, 0.8333, 0.4767], ["C", 0.5, 0.3333, 0.4767], ["C", 0.6667, 0.6667, 0.4767], ["C", 0.8333, 0.0, 0.4767], ["C", 0.6667, 0.1667, 0.4767], ["C", 0.8333, 0.5, 0.4767], ["C", 0.0, 0.8333, 0.4767], ["C", 0.0, 0.3333, 0.4767], ["Si", 0.1667, 0.6667, 0.4353], ["Si", 0.3333, 0.0, 0.4353], ["Si", 0.1667, 0.1667, 0.4353], ["Si", 0.3333, 0.5, 0.4353], ["Si", 0.5, 0.8333, 0.4353], ["Si", 0.5, 0.3333, 0.4353], ["Si", 0.6667, 0.6667, 0.4353], ["Si", 0.8333, 0.0, 0.4353], ["Si", 0.6667, 0.1667, 0.4353], ["Si", 0.8333, 0.5, 0.4353], ["Si", 0.0, 0.8333, 0.4353], ["Si", 0.0, 0.3333, 0.4353], ["C", 1.0, 0.5, 0.4216], ["C", 0.1667, 0.8333, 0.4216], ["C", 0.0, 0.0, 0.4216], ["C", 0.1667, 0.3333, 0.4216], ["C", 0.3333, 0.6667, 0.4216], ["C", 0.3333, 0.1667, 0.4216], ["C", 0.5, 0.5, 0.4216], ["C", 0.6667, 0.8333, 0.4216], ["C", 0.5, 1.0, 0.4216], ["C", 0.6667, 0.3333, 0.4216], ["C", 0.8333, 0.6667, 0.4216], ["C", 0.8333, 0.1667, 0.4216], ["Si", 1.0, 0.5, 0.3801], ["Si", 0.1667, 0.8333, 0.3801], ["Si", 0.0, 0.0, 0.3801], ["Si", 0.1667, 0.3333, 0.3801], ["Si", 0.3333, 0.6667, 0.3801], ["Si", 0.3333, 0.1667, 0.3801], ["Si", 0.5, 0.5, 0.3801], ["Si", 0.6667, 0.8333, 0.3801], ["Si", 0.5, 1.0, 0.3801], ["Si", 0.6667, 0.3333, 0.3801], ["Si", 0.8333, 0.6667, 0.3801], ["Si", 0.8333, 0.1667, 0.3801], ["C", 0.1667, 0.6667, 0.3663], ["C", 0.3333, 0.0, 0.3663], ["C", 0.1667, 0.1667, 0.3663], ["C", 0.3333, 0.5, 0.3663], ["C", 0.5, 0.8333, 0.3663], ["C", 0.5, 0.3333, 0.3663], ["C", 0.6667, 0.6667, 0.3663], ["C", 0.8333, 0.0, 0.3663], ["C", 0.6667, 0.1667, 0.3663], ["C", 0.8333, 0.5, 0.3663], ["C", 0.0, 0.8333, 0.3663], ["C", 0.0, 0.3333, 0.3663], ["H", 0.1667, 0.6667, 0.3428], ["H", 0.3333, 0.0, 0.3428], ["H", 0.1667, 0.1667, 0.3428], ["H", 0.3333, 0.5, 0.3428], ["H", 0.5, 0.8333, 0.3428], ["H", 0.5, 0.3333, 0.3428], ["H", 0.6667, 0.6667, 0.3428], ["H", 0.8333, 0.0, 0.3428], ["H", 0.6667, 0.1667, 0.3428], ["H", 0.8333, 0.5, 0.3428], ["H", 0.0, 0.8333, 0.3428], ["H", 0.0, 0.3333, 0.3428], ["Si", 0.9954, 0.5027, 0.999], ["Si", 0.1697, 0.8372, 0.0019], ["Si", 0.9971, 0.0006, 0.0072], ["Si", 0.1645, 0.3399, 0.0004], ["Si", 0.3284, 0.6685, 0.0027], ["Si", 0.3337, 0.1695, 0.9977], ["Si", 0.4947, 0.5011, 0.0008], ["Si", 0.6555, 0.8369, 0.9967], ["Si", 0.499, 0.0055, 0.0001], ["Si", 0.663, 0.3382, 0.9984], ["Si", 0.8305, 0.6723, 0.9985], ["Si", 0.8346, 0.1742, 0.0002], ["C", 0.162, 0.6663, 0.0149], ["C", 0.3347, 0.0069, 0.014], ["C", 0.1651, 0.1701, 0.0123], ["C", 0.331, 0.5014, 0.0154], ["C", 0.4966, 0.8373, 0.014], ["C", 0.4974, 0.336, 0.0133], ["C", 0.6622, 0.672, 0.0116], ["C", 0.8278, 0.9998, 0.0122], ["C", 0.6662, 0.1723, 0.0135], ["C", 0.8294, 0.5041, 0.013], ["C", 0.9985, 0.8351, 0.0146], ["C", 0.9999, 0.3384, 0.0141], ["Si", 0.1655, 0.6659, 0.0557], ["Si", 0.3345, 0.0018, 0.0552], ["Si", 0.1674, 0.1678, 0.0554], ["Si", 0.3329, 0.5001, 0.056], ["Si", 0.4997, 0.834, 0.0553], ["Si", 0.5001, 0.3336, 0.0548], ["Si", 0.6656, 0.6676, 0.0543], ["Si", 0.8313, 0.9992, 0.0554], ["Si", 0.6665, 0.1685, 0.0549], ["Si", 0.8323, 0.5003, 0.0546], ["Si", 0.9995, 0.8328, 0.0561], ["Si", 0.0002, 0.3352, 0.0553], ["C", 0.1667, 0.5, 0.0689], ["C", 0.3333, 0.8333, 0.0689], ["C", 0.1667, 1.0, 0.0689], ["C", 0.3333, 0.3333, 0.0689], ["C", 0.5, 0.6667, 0.0689], ["C", 0.5, 0.1667, 0.0689], ["C", 0.6667, 0.5, 0.0689], ["C", 0.8333, 0.8333, 0.0689], ["C", 0.6667, 1.0, 0.0689], ["C", 0.8333, 0.3333, 0.0689], ["C", 0.0, 0.6667, 0.0689], ["C", 0.0, 0.1667, 0.0689], ["Si", 0.1667, 0.5, 0.1104], ["Si", 0.3333, 0.8333, 0.1104], ["Si", 0.1667, 1.0, 0.1104], ["Si", 0.3333, 0.3333, 0.1104], ["Si", 0.5, 0.6667, 0.1104], ["Si", 0.5, 0.1667, 0.1104], ["Si", 0.6667, 0.5, 0.1104], ["Si", 0.8333, 0.8333, 0.1104], ["Si", 0.6667, 1.0, 0.1104], ["Si", 0.8333, 0.3333, 0.1104], ["Si", 0.0, 0.6667, 0.1104], ["Si", 0.0, 0.1667, 0.1104], ["C", 0.1667, 0.6667, 0.1243], ["C", 0.3333, 0.0, 0.1243], ["C", 0.1667, 0.1667, 0.1243], ["C", 0.3333, 0.5, 0.1243], ["C", 0.5, 0.8333, 0.1243], ["C", 0.5, 0.3333, 0.1243], ["C", 0.6667, 0.6667, 0.1243], ["C", 0.8333, 0.0, 0.1243], ["C", 0.6667, 0.1667, 0.1243], ["C", 0.8333, 0.5, 0.1243], ["C", 0.0, 0.8333, 0.1243], ["C", 0.0, 0.3333, 0.1243], ["Si", 0.1667, 0.6667, 0.1657], ["Si", 0.3333, 0.0, 0.1657], ["Si", 0.1667, 0.1667, 0.1657], ["Si", 0.3333, 0.5, 0.1657], ["Si", 0.5, 0.8333, 0.1657], ["Si", 0.5, 0.3333, 0.1657], ["Si", 0.6667, 0.6667, 0.1657], ["Si", 0.8333, 0.0, 0.1657], ["Si", 0.6667, 0.1667, 0.1657], ["Si", 0.8333, 0.5, 0.1657], ["Si", 0.0, 0.8333, 0.1657], ["Si", 0.0, 0.3333, 0.1657], ["C", 1.0, 0.5, 0.1793], ["C", 0.1667, 0.8333, 0.1793], ["C", 0.0, 0.0, 0.1793], ["C", 0.1667, 0.3333, 0.1793], ["C", 0.3333, 0.6667, 0.1793], ["C", 0.3333, 0.1667, 0.1793], ["C", 0.5, 0.5, 0.1793], ["C", 0.6667, 0.8333, 0.1793], ["C", 0.5, 1.0, 0.1793], ["C", 0.6667, 0.3333, 0.1793], ["C", 0.8333, 0.6667, 0.1793], ["C", 0.8333, 0.1667, 0.1793], ["Si", 1.0, 0.5, 0.2209], ["Si", 0.1667, 0.8333, 0.2209], ["Si", 0.0, 0.0, 0.2209], ["Si", 0.1667, 0.3333, 0.2209], ["Si", 0.3333, 0.6667, 0.2209], ["Si", 0.3333, 0.1667, 0.2209], ["Si", 0.5, 0.5, 0.2209], ["Si", 0.6667, 0.8333, 0.2209], ["Si", 0.5, 1.0, 0.2209], ["Si", 0.6667, 0.3333, 0.2209], ["Si", 0.8333, 0.6667, 0.2209], ["Si", 0.8333, 0.1667, 0.2209], ["C", 0.1667, 0.6667, 0.2347], ["C", 0.3333, 0.0, 0.2347], ["C", 0.1667, 0.1667, 0.2347], ["C", 0.3333, 0.5, 0.2347], ["C", 0.5, 0.8333, 0.2347], ["C", 0.5, 0.3333, 0.2347], ["C", 0.6667, 0.6667, 0.2347], ["C", 0.8333, 0.0, 0.2347], ["C", 0.6667, 0.1667, 0.2347], ["C", 0.8333, 0.5, 0.2347], ["C", 0.0, 0.8333, 0.2347], ["C", 0.0, 0.3333, 0.2347], ["H", 0.1667, 0.6667, 0.2582], ["H", 0.3333, 0.0, 0.2582], ["H", 0.1667, 0.1667, 0.2582], ["H", 0.3333, 0.5, 0.2582], ["H", 0.5, 0.8333, 0.2582], ["H", 0.5, 0.3333, 0.2582], ["H", 0.6667, 0.6667, 0.2582], ["H", 0.8333, 0.0, 0.2582], ["H", 0.6667, 0.1667, 0.2582], ["H", 0.8333, 0.5, 0.2582], ["H", 0.0, 0.8333, 0.2582], ["H", 0.0, 0.3333, 0.2582], ["O", 0.9615, 0.4965, 0.8528], ["Lu", 0.4762, 0.3221, 0.9302], ["Si", 0.5552, 0.2281, 0.8614], ["O", 0.4157, 0.6863, 0.7465], ["Si", 0.3275, 0.5135, 0.9523], ["O", 0.9832, 0.4994, 0.9632], ["O", 0.4678, 0.4958, 0.964], ["Lu", 0.9756, 0.7874, 0.7739], ["O", 0.6387, 0.8237, 0.6372], ["O", 0.985, 0.3368, 0.6802], ["O", 0.441, 0.3337, 0.711], ["O", 0.1403, 0.8146, 0.7386], ["Lu", 0.2028, 0.2258, 0.8479], ["O", 0.1728, 0.8331, 0.9677], ["Si", 0.0036, 0.4882, 0.8866], ["O", 0.4849, 0.8371, 0.6843], ["O", 0.8163, 0.1999, 0.7999], ["Lu", 0.9223, 0.0859, 0.7794], ["O", 0.1904, 0.41, 0.836], ["O", 0.3532, 0.6889, 0.6366], ["O", 0.4362, 0.5771, 0.8045], ["O", 0.658, 0.2759, 0.7723], ["Lu", 0.6134, 0.7438, 0.7652], ["Si", 0.3259, 0.5671, 0.8317], ["O", 0.1539, 0.8966, 0.8058], ["O", 0.6345, 0.1312, 0.8577], ["O", 0.5904, 0.554, 0.9005], ["Lu", 0.6129, 0.0371, 0.7101], ["O", 0.6734, 0.3329, 0.6377], ["O", 0.518, 0.0284, 0.8008], ["O", 0.5077, 0.9833, 0.6359], ["Lu", 0.5055, 0.9101, 0.8403], ["O", 0.9929, 0.0467, 0.738], ["O", 0.919, 0.7452, 0.8573], ["O", 0.2668, 0.4052, 0.7603], ["Si", 0.007, 0.2238, 0.6597], ["O", 0.1656, 0.6184, 0.8945], ["O", 0.2537, 0.0433, 0.7013], ["O", 0.2996, 0.6996, 0.8247], ["O", 0.2548, 0.4702, 0.7069], ["Lu", 0.1095, 0.7329, 0.8365], ["O", 0.7914, 0.0129, 0.6979], ["O", 0.3943, 0.1523, 0.8472], ["O", 0.0572, 0.0976, 0.8124], ["O", 0.346, 0.5351, 0.918], ["O", 0.3604, 0.3006, 0.8034], ["Lu", 0.8958, 0.9148, 0.8391], ["Lu", 0.0139, 0.6992, 0.9394], ["O", 0.5182, 0.5048, 0.6403], ["Lu", 0.648, 0.411, 0.7317], ["O", 0.6543, 0.34, 0.9619], ["Lu", 0.3476, 0.094, 0.7985], ["Si", 0.0508, 0.6376, 0.7288], ["O", 0.7542, 0.7914, 0.7313], ["O", 0.1507, 0.3408, 0.6379], ["O", 0.6324, 0.8521, 0.9609], ["Si", 0.4275, 0.5108, 0.89], ["Si", 0.4047, 0.4377, 0.7832], ["O", 0.5881, 0.2823, 0.8962], ["Lu", 0.1795, 0.5421, 0.6695], ["Lu", 0.2197, 0.2305, 0.7197], ["O", 0.6912, 0.0261, 0.7577], ["Si", 0.4985, 0.8387, 0.6501], ["O", 0.1711, 0.8358, 0.637], ["Lu", 0.8061, 0.3015, 0.9355], ["Lu", 0.7282, 0.7023, 0.6676], ["O", 0.5086, 0.0081, 0.9643], ["Lu", 0.1225, 0.9699, 0.663], ["Si", 0.8715, 0.9379, 0.7134], ["O", 0.1859, 0.366, 0.9644], ["O", 0.3291, 0.1644, 0.6386], ["O", 0.8443, 0.6676, 0.6366], ["O", 0.8922, 0.588, 0.7423], ["O", 0.8632, 0.1649, 0.6377], ["O", 0.9447, 0.6197, 0.8019], ["O", 0.7054, 0.5171, 0.6884], ["O", 0.8463, 0.1837, 0.9656], ["O", 0.9864, 0.0005, 0.6345], ["Lu", 0.8411, 0.4291, 0.671], ["O", 0.8901, 0.5216, 0.9066], ["O", 0.8217, 0.8576, 0.7914], ["Si", 0.6618, 0.1276, 0.7806], ["O", 0.6884, 0.0565, 0.919], ["O", 0.6601, 0.3829, 0.8428], ["O", 0.3399, 0.1817, 0.9626], ["O", 0.1717, 0.8519, 0.9113], ["Si", 0.5631, 0.9332, 0.9397], ["Si", 0.2785, 0.8018, 0.8992], ["O", 0.5573, 0.5109, 0.7652], ["O", 0.4279, 0.6057, 0.8619], ["O", 0.8442, 0.6947, 0.9637], ["O", 0.1291, 0.5585, 0.7457], ["O", 0.0891, 0.1618, 0.6803], ["O", 0.702, 0.9156, 0.8509], ["O", 0.3446, 0.3357, 0.8875], ["O", 0.0523, 0.6142, 0.694], ["O", 0.2601, 0.0907, 0.7556], ["O", 0.9264, 0.8601, 0.6896], ["Lu", 0.5023, 0.3233, 0.6672], ["O", 0.9971, 0.09, 0.8693], ["Si", 0.2714, 0.541, 0.739], ["Si", 0.28, 0.9858, 0.732], ["Lu", 0.8214, 0.404, 0.812], ["O", 0.4241, 0.8339, 0.9183], ["O", 0.3265, 0.8654, 0.8667], ["O", 0.6691, 0.2579, 0.7], ["O", 0.3278, 0.6518, 0.9669], ["Lu", 0.7574, 0.5522, 0.8753], ["Lu", 0.8099, 0.1041, 0.8789], ["O", 0.0105, 0.5085, 0.6364], ["O", 0.9493, 0.325, 0.8975], ["O", 0.4313, 0.9958, 0.7369]]}, "structure_after_r2scan": {"lattice_angstrom": [[9.228, 5.328, 0.0], [-9.228, 5.328, 0.0], [0.0, 0.0, 45.6]], "sites_fractional": [["Si", 0.0029, 0.4989, 0.6014], ["Si", 0.1694, 0.8318, 0.6011], ["Si", 0.9998, 0.0031, 0.5998], ["Si", 0.1674, 0.3317, 0.5998], ["Si", 0.3339, 0.6662, 0.5989], ["Si", 0.3334, 0.1632, 0.6019], ["Si", 0.5057, 0.5, 0.6035], ["Si", 0.6648, 0.8301, 0.6001], ["Si", 0.5016, 0.9984, 0.5997], ["Si", 0.6703, 0.3316, 0.6018], ["Si", 0.8388, 0.6708, 0.6012], ["Si", 0.8384, 0.1649, 0.6013], ["C", 0.1676, 0.6648, 0.5868], ["C", 0.336, 0.9998, 0.5871], ["C", 0.1693, 0.1669, 0.5868], ["C", 0.337, 0.4991, 0.5884], ["C", 0.5006, 0.8317, 0.5859], ["C", 0.5019, 0.3323, 0.5887], ["C", 0.6679, 0.6655, 0.5877], ["C", 0.8308, 0.9966, 0.5869], ["C", 0.6705, 0.1657, 0.588], ["C", 0.8357, 0.5005, 0.5881], ["C", 0.0037, 0.8367, 0.5872], ["C", 0.0014, 0.3322, 0.5866], ["Si", 0.1664, 0.6662, 0.5457], ["Si", 0.3337, 0.0002, 0.5459], ["Si", 0.1674, 0.1665, 0.5457], ["Si", 0.3342, 0.4995, 0.5461], ["Si", 0.5, 0.8331, 0.5451], ["Si", 0.5003, 0.3333, 0.5466], ["Si", 0.6666, 0.6661, 0.5461], ["Si", 0.8325, 0.9991, 0.5456], ["Si", 0.6676, 0.1667, 0.5461], ["Si", 0.8337, 0.5, 0.5464], ["Si", 0.0007, 0.8342, 0.5459], ["Si", 0.9998, 0.333, 0.5457], ["C", 0.1667, 0.5, 0.5321], ["C", 0.3333, 0.8333, 0.5321], ["C", 0.1667, 1.0, 0.5321], ["C", 0.3333, 0.3333, 0.5321], ["C", 0.5, 0.6667, 0.5321], ["C", 0.5, 0.1667, 0.5321], ["C", 0.6667, 0.5, 0.5321], ["C", 0.8333, 0.8333, 0.5321], ["C", 0.6667, 1.0, 0.5321], ["C", 0.8333, 0.3333, 0.5321], ["C", 0.0, 0.6667, 0.5321], ["C", 0.0, 0.1667, 0.5321], ["Si", 0.1667, 0.5, 0.4905], ["Si", 0.3333, 0.8333, 0.4905], ["Si", 0.1667, 1.0, 0.4905], ["Si", 0.3333, 0.3333, 0.4905], ["Si", 0.5, 0.6667, 0.4905], ["Si", 0.5, 0.1667, 0.4905], ["Si", 0.6667, 0.5, 0.4905], ["Si", 0.8333, 0.8333, 0.4905], ["Si", 0.6667, 1.0, 0.4905], ["Si", 0.8333, 0.3333, 0.4905], ["Si", 0.0, 0.6667, 0.4905], ["Si", 0.0, 0.1667, 0.4905], ["C", 0.1667, 0.6667, 0.4767], ["C", 0.3333, 0.0, 0.4767], ["C", 0.1667, 0.1667, 0.4767], ["C", 0.3333, 0.5, 0.4767], ["C", 0.5, 0.8333, 0.4767], ["C", 0.5, 0.3333, 0.4767], ["C", 0.6667, 0.6667, 0.4767], ["C", 0.8333, 0.0, 0.4767], ["C", 0.6667, 0.1667, 0.4767], ["C", 0.8333, 0.5, 0.4767], ["C", 0.0, 0.8333, 0.4767], ["C", 0.0, 0.3333, 0.4767], ["Si", 0.1667, 0.6667, 0.4353], ["Si", 0.3333, 0.0, 0.4353], ["Si", 0.1667, 0.1667, 0.4353], ["Si", 0.3333, 0.5, 0.4353], ["Si", 0.5, 0.8333, 0.4353], ["Si", 0.5, 0.3333, 0.4353], ["Si", 0.6667, 0.6667, 0.4353], ["Si", 0.8333, 0.0, 0.4353], ["Si", 0.6667, 0.1667, 0.4353], ["Si", 0.8333, 0.5, 0.4353], ["Si", 0.0, 0.8333, 0.4353], ["Si", 0.0, 0.3333, 0.4353], ["C", 1.0, 0.5, 0.4216], ["C", 0.1667, 0.8333, 0.4216], ["C", 0.0, 0.0, 0.4216], ["C", 0.1667, 0.3333, 0.4216], ["C", 0.3333, 0.6667, 0.4216], ["C", 0.3333, 0.1667, 0.4216], ["C", 0.5, 0.5, 0.4216], ["C", 0.6667, 0.8333, 0.4216], ["C", 0.5, 1.0, 0.4216], ["C", 0.6667, 0.3333, 0.4216], ["C", 0.8333, 0.6667, 0.4216], ["C", 0.8333, 0.1667, 0.4216], ["Si", 1.0, 0.5, 0.3801], ["Si", 0.1667, 0.8333, 0.3801], ["Si", 0.0, 0.0, 0.3801], ["Si", 0.1667, 0.3333, 0.3801], ["Si", 0.3333, 0.6667, 0.3801], ["Si", 0.3333, 0.1667, 0.3801], ["Si", 0.5, 0.5, 0.3801], ["Si", 0.6667, 0.8333, 0.3801], ["Si", 0.5, 1.0, 0.3801], ["Si", 0.6667, 0.3333, 0.3801], ["Si", 0.8333, 0.6667, 0.3801], ["Si", 0.8333, 0.1667, 0.3801], ["C", 0.1667, 0.6667, 0.3663], ["C", 0.3333, 0.0, 0.3663], ["C", 0.1667, 0.1667, 0.3663], ["C", 0.3333, 0.5, 0.3663], ["C", 0.5, 0.8333, 0.3663], ["C", 0.5, 0.3333, 0.3663], ["C", 0.6667, 0.6667, 0.3663], ["C", 0.8333, 0.0, 0.3663], ["C", 0.6667, 0.1667, 0.3663], ["C", 0.8333, 0.5, 0.3663], ["C", 0.0, 0.8333, 0.3663], ["C", 0.0, 0.3333, 0.3663], ["H", 0.1667, 0.6667, 0.3428], ["H", 0.3333, 0.0, 0.3428], ["H", 0.1667, 0.1667, 0.3428], ["H", 0.3333, 0.5, 0.3428], ["H", 0.5, 0.8333, 0.3428], ["H", 0.5, 0.3333, 0.3428], ["H", 0.6667, 0.6667, 0.3428], ["H", 0.8333, 0.0, 0.3428], ["H", 0.6667, 0.1667, 0.3428], ["H", 0.8333, 0.5, 0.3428], ["H", 0.0, 0.8333, 0.3428], ["H", 0.0, 0.3333, 0.3428], ["Si", 0.9951, 0.499, 0.999], ["Si", 0.1687, 0.8345, 0.0011], ["Si", 0.997, 0.9985, 0.0069], ["Si", 0.1647, 0.3373, 0.0001], ["Si", 0.3286, 0.6654, 0.0021], ["Si", 0.3327, 0.1658, 0.9979], ["Si", 0.4956, 0.4983, 0.001], ["Si", 0.6557, 0.8326, 0.9972], ["Si", 0.4988, 0.0014, 0.9997], ["Si", 0.6637, 0.3348, 0.9987], ["Si", 0.83, 0.6694, 0.9985], ["Si", 0.835, 0.1702, 0.0003], ["C", 0.1625, 0.6643, 0.0144], ["C", 0.3342, 0.0031, 0.0137], ["C", 0.165, 0.168, 0.0124], ["C", 0.3314, 0.4993, 0.0153], ["C", 0.4961, 0.8341, 0.0139], ["C", 0.4976, 0.3331, 0.0133], ["C", 0.6624, 0.669, 0.0119], ["C", 0.8275, 0.9967, 0.0126], ["C", 0.6659, 0.1686, 0.0133], ["C", 0.8296, 0.5016, 0.013], ["C", 0.9984, 0.8332, 0.0144], ["C", 0.9999, 0.3356, 0.0141], ["Si", 0.1658, 0.6657, 0.0553], ["Si", 0.3345, 0.001, 0.0549], ["Si", 0.1672, 0.1673, 0.0554], ["Si", 0.3328, 0.4998, 0.0558], ["Si", 0.4993, 0.8333, 0.0551], ["Si", 0.5001, 0.333, 0.0548], ["Si", 0.6656, 0.667, 0.0544], ["Si", 0.8313, 0.9986, 0.0554], ["Si", 0.6664, 0.1677, 0.0547], ["Si", 0.8323, 0.4999, 0.0545], ["Si", 0.9995, 0.8326, 0.0559], ["Si", 0.0003, 0.3347, 0.0551], ["C", 0.1667, 0.5, 0.0689], ["C", 0.3333, 0.8333, 0.0689], ["C", 0.1667, 1.0, 0.0689], ["C", 0.3333, 0.3333, 0.0689], ["C", 0.5, 0.6667, 0.0689], ["C", 0.5, 0.1667, 0.0689], ["C", 0.6667, 0.5, 0.0689], ["C", 0.8333, 0.8333, 0.0689], ["C", 0.6667, 1.0, 0.0689], ["C", 0.8333, 0.3333, 0.0689], ["C", 0.0, 0.6667, 0.0689], ["C", 0.0, 0.1667, 0.0689], ["Si", 0.1667, 0.5, 0.1104], ["Si", 0.3333, 0.8333, 0.1104], ["Si", 0.1667, 1.0, 0.1104], ["Si", 0.3333, 0.3333, 0.1104], ["Si", 0.5, 0.6667, 0.1104], ["Si", 0.5, 0.1667, 0.1104], ["Si", 0.6667, 0.5, 0.1104], ["Si", 0.8333, 0.8333, 0.1104], ["Si", 0.6667, 1.0, 0.1104], ["Si", 0.8333, 0.3333, 0.1104], ["Si", 0.0, 0.6667, 0.1104], ["Si", 0.0, 0.1667, 0.1104], ["C", 0.1667, 0.6667, 0.1243], ["C", 0.3333, 0.0, 0.1243], ["C", 0.1667, 0.1667, 0.1243], ["C", 0.3333, 0.5, 0.1243], ["C", 0.5, 0.8333, 0.1243], ["C", 0.5, 0.3333, 0.1243], ["C", 0.6667, 0.6667, 0.1243], ["C", 0.8333, 0.0, 0.1243], ["C", 0.6667, 0.1667, 0.1243], ["C", 0.8333, 0.5, 0.1243], ["C", 0.0, 0.8333, 0.1243], ["C", 0.0, 0.3333, 0.1243], ["Si", 0.1667, 0.6667, 0.1657], ["Si", 0.3333, 0.0, 0.1657], ["Si", 0.1667, 0.1667, 0.1657], ["Si", 0.3333, 0.5, 0.1657], ["Si", 0.5, 0.8333, 0.1657], ["Si", 0.5, 0.3333, 0.1657], ["Si", 0.6667, 0.6667, 0.1657], ["Si", 0.8333, 0.0, 0.1657], ["Si", 0.6667, 0.1667, 0.1657], ["Si", 0.8333, 0.5, 0.1657], ["Si", 0.0, 0.8333, 0.1657], ["Si", 0.0, 0.3333, 0.1657], ["C", 1.0, 0.5, 0.1793], ["C", 0.1667, 0.8333, 0.1793], ["C", 0.0, 0.0, 0.1793], ["C", 0.1667, 0.3333, 0.1793], ["C", 0.3333, 0.6667, 0.1793], ["C", 0.3333, 0.1667, 0.1793], ["C", 0.5, 0.5, 0.1793], ["C", 0.6667, 0.8333, 0.1793], ["C", 0.5, 1.0, 0.1793], ["C", 0.6667, 0.3333, 0.1793], ["C", 0.8333, 0.6667, 0.1793], ["C", 0.8333, 0.1667, 0.1793], ["Si", 1.0, 0.5, 0.2209], ["Si", 0.1667, 0.8333, 0.2209], ["Si", 0.0, 0.0, 0.2209], ["Si", 0.1667, 0.3333, 0.2209], ["Si", 0.3333, 0.6667, 0.2209], ["Si", 0.3333, 0.1667, 0.2209], ["Si", 0.5, 0.5, 0.2209], ["Si", 0.6667, 0.8333, 0.2209], ["Si", 0.5, 1.0, 0.2209], ["Si", 0.6667, 0.3333, 0.2209], ["Si", 0.8333, 0.6667, 0.2209], ["Si", 0.8333, 0.1667, 0.2209], ["C", 0.1667, 0.6667, 0.2347], ["C", 0.3333, 0.0, 0.2347], ["C", 0.1667, 0.1667, 0.2347], ["C", 0.3333, 0.5, 0.2347], ["C", 0.5, 0.8333, 0.2347], ["C", 0.5, 0.3333, 0.2347], ["C", 0.6667, 0.6667, 0.2347], ["C", 0.8333, 0.0, 0.2347], ["C", 0.6667, 0.1667, 0.2347], ["C", 0.8333, 0.5, 0.2347], ["C", 0.0, 0.8333, 0.2347], ["C", 0.0, 0.3333, 0.2347], ["H", 0.1667, 0.6667, 0.2582], ["H", 0.3333, 0.0, 0.2582], ["H", 0.1667, 0.1667, 0.2582], ["H", 0.3333, 0.5, 0.2582], ["H", 0.5, 0.8333, 0.2582], ["H", 0.5, 0.3333, 0.2582], ["H", 0.6667, 0.6667, 0.2582], ["H", 0.8333, 0.0, 0.2582], ["H", 0.6667, 0.1667, 0.2582], ["H", 0.8333, 0.5, 0.2582], ["H", 0.0, 0.8333, 0.2582], ["H", 0.0, 0.3333, 0.2582], ["O", 0.9588, 0.4549, 0.8539], ["Lu", 0.4814, 0.3127, 0.9315], ["Si", 0.5532, 0.198, 0.8634], ["O", 0.4485, 0.6629, 0.7433], ["Si", 0.3314, 0.5079, 0.9521], ["O", 0.9821, 0.4923, 0.9632], ["O", 0.4708, 0.4904, 0.9641], ["Lu", 0.9675, 0.733, 0.7743], ["O", 0.6362, 0.8189, 0.6373], ["O", 0.9957, 0.2999, 0.679], ["O", 0.4504, 0.2961, 0.7107], ["O", 0.1369, 0.7742, 0.7387], ["Lu", 0.2144, 0.1981, 0.851], ["O", 0.1668, 0.829, 0.9667], ["Si", 0.0058, 0.4604, 0.8878], ["O", 0.4741, 0.8231, 0.6836], ["O", 0.8188, 0.1538, 0.8031], ["Lu", 0.9426, 0.0584, 0.7826], ["O", 0.208, 0.3804, 0.8348], ["O", 0.3498, 0.6802, 0.6359], ["O", 0.4542, 0.5517, 0.8039], ["O", 0.6696, 0.2349, 0.7731], ["Lu", 0.6355, 0.7214, 0.767], ["Si", 0.3396, 0.5391, 0.8305], ["O", 0.1482, 0.8467, 0.8055], ["O", 0.6327, 0.1013, 0.859], ["O", 0.6004, 0.5395, 0.9009], ["Lu", 0.6103, 0.9921, 0.7139], ["O", 0.6715, 0.3219, 0.6378], ["O", 0.5169, 0.993, 0.8026], ["O", 0.5046, 0.9759, 0.6356], ["Lu", 0.5112, 0.8751, 0.8416], ["O", 0.9936, 0.0331, 0.7377], ["O", 0.9248, 0.7107, 0.8577], ["O", 0.2916, 0.3834, 0.759], ["Si", 0.0178, 0.1894, 0.6561], ["O", 0.17, 0.5923, 0.8932], ["O", 0.2501, 0.0046, 0.7021], ["O", 0.3083, 0.668, 0.8236], ["O", 0.2764, 0.4478, 0.7052], ["Lu", 0.1106, 0.689, 0.8363], ["O", 0.7439, 0.8929, 0.7038], ["O", 0.3902, 0.1244, 0.8503], ["O", 0.0855, 0.0655, 0.8146], ["O", 0.3569, 0.5289, 0.9178], ["O", 0.3804, 0.2729, 0.802], ["Lu", 0.909, 0.8866, 0.8415], ["Lu", 0.0074, 0.685, 0.9396], ["O", 0.519, 0.5026, 0.64], ["Lu", 0.6603, 0.3729, 0.7311], ["O", 0.6558, 0.3328, 0.9622], ["Lu", 0.3335, 0.0522, 0.8001], ["Si", 0.0604, 0.5971, 0.7292], ["O", 0.8144, 0.7532, 0.7414], ["O", 0.1579, 0.326, 0.6363], ["O", 0.6308, 0.8409, 0.9612], ["Si", 0.438, 0.4982, 0.8906], ["Si", 0.4261, 0.4115, 0.7826], ["O", 0.5907, 0.2586, 0.8979], ["Lu", 0.1831, 0.5082, 0.6686], ["Lu", 0.2293, 0.2019, 0.7202], ["O", 0.6921, 0.9791, 0.7609], ["Si", 0.4929, 0.8301, 0.6496], ["O", 0.1723, 0.83, 0.636], ["Lu", 0.7993, 0.2828, 0.9354], ["Lu", 0.7249, 0.6855, 0.6705], ["O", 0.5083, 1.0, 0.9636], ["Lu", 0.1267, 0.9575, 0.6633], ["Si", 0.8811, 0.8903, 0.7182], ["O", 0.188, 0.3622, 0.9641], ["O", 0.3284, 0.1563, 0.6379], ["O", 0.8458, 0.6901, 0.6362], ["O", 0.9017, 0.5343, 0.7436], ["O", 0.8619, 0.1644, 0.6371], ["O", 0.9395, 0.5696, 0.8033], ["O", 0.7109, 0.4895, 0.6878], ["O", 0.8478, 0.1738, 0.9657], ["O", 0.0001, 0.03, 0.6356], ["Lu", 0.8418, 0.377, 0.6713], ["O", 0.8946, 0.4997, 0.9069], ["O", 0.8334, 0.8348, 0.7958], ["Si", 0.6649, 0.0849, 0.7831], ["O", 0.6882, 0.0403, 0.9193], ["O", 0.6552, 0.3497, 0.844], ["O", 0.3372, 0.1749, 0.9628], ["O", 0.1649, 0.8215, 0.9093], ["Si", 0.5612, 0.9196, 0.94], ["Si", 0.2772, 0.7763, 0.8985], ["O", 0.5804, 0.4854, 0.7653], ["O", 0.4403, 0.5864, 0.8612], ["O", 0.8406, 0.6875, 0.9636], ["O", 0.1582, 0.5369, 0.7454], ["O", 0.1077, 0.1464, 0.6805], ["O", 0.713, 0.8902, 0.8531], ["O", 0.3534, 0.3229, 0.8893], ["O", 0.0543, 0.5698, 0.6946], ["O", 0.254, 0.0495, 0.7565], ["O", 0.9389, 0.834, 0.691], ["Lu", 0.5024, 0.3205, 0.6653], ["O", 0.0051, 0.0682, 0.8709], ["Si", 0.2988, 0.5192, 0.7373], ["Si", 0.2753, 0.9457, 0.7328], ["Lu", 0.8139, 0.3576, 0.8135], ["O", 0.4242, 0.8189, 0.9181], ["O", 0.3267, 0.8351, 0.8657], ["O", 0.6922, 0.2199, 0.7037], ["O", 0.33, 0.6462, 0.9662], ["Lu", 0.7583, 0.522, 0.8752], ["Lu", 0.816, 0.0807, 0.88], ["O", 0.0111, 0.4941, 0.6368], ["O", 0.9528, 0.3, 0.9], ["O", 0.427, 0.9557, 0.738]]}, "definitions": "The barrier for holes is the channel's valence edge less the insulator's, and that for electrons is the insulator's conduction edge less the channel's. By our own rule, the glass's valence edge passes over one filled level for every 20 anions, which in oxides usually puts it 0.2 to 0.7 eV under the highest, and with nitrogen can put it further. Its conduction edge passes over up to as many empty levels that are spread over fewer than ten atoms.", "run_times": ["r²SCAN and HSE06 on the channel's crystal (8 atoms): 8 s on 16 vCPUs (Intel Xeon).", "melt, quench and vibrations of the glass with PET-MAD, 6 runs (108 atoms): 1,813 to 1,977 s each on 4 vCPUs (AMD EPYC, Intel Xeon).", "r²SCAN relaxation of the glass in the DFT code, 6 runs (108 atoms): 291 to 791 s each on 16 vCPUs (AMD EPYC).", "levels of the glass in the DFT code, once with HSE06 and twice with dielectric-dependent PBE0, 6 runs (108 atoms): 370 to 721 s each on 16 vCPUs (AMD EPYC, Intel Xeon).", "melt and quench of the insulator on the channel with PET-MAD, 10 runs (280 atoms): 692 to 1,632 s each on 16 vCPUs (AMD EPYC, Intel Xeon).", "r²SCAN relaxation of the stack in the DFT code, 10 runs (376 atoms): 277 to 539 s each on 16 vCPUs (AMD EPYC, Intel Xeon)."]}